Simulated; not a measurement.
{"formula": "Zr3RhPd2", "space_group": "Cmmm", "property": "relaxed structure and formation energy", "method": {"name": "r²SCAN", "program": "dft", "known_error": "On alloys and other crystals with few anions or none in our tests, it missed measured formation enthalpies by 0.05 eV per atom and volumes by 1.5% on average. Its competing phases and elements may have used any of our builds. Put on one zero, their energies agreed within 0.13 meV per atom in nine of ten, but about one magnetic run in fifty ended in another state."}, "notes": ["A learned potential took the relaxation's first steps, and DFT finished it. No distortion of lower symmetry was looked for, except any that an order of spins or orbitals brings, so the crystal may be unstable against one.", "The hull is built from a list of measured and predicted phases of these elements, in the same method. Most of those were relaxed by a learned potential and then loosely by DFT, which in a few left the potential's cell as it was.", "In our tests the cohesive energies of 22 transition metals missed by 0.4 eV per atom on average, and a compound carries its elements' errors in proportion.", "The states at the Fermi level are averaged over about 0.1 eV.", "A label such as Zr1 counts that element's sites, in the structure's order.", "The formation energy is relative to ω-Zr (lower in r²SCAN than its usual form), fcc Rh and fcc Pd (ferromagnetic in r²SCAN, unlike the real metal; the moments lower that metal by about 10 meV per Pd atom).", "Our list of phases has no other structure of this formula, so none was compared."], "structure": {"cell": {"a": 4.679, "b": 14.587, "c": 3.215}, "sites": [["Zr", "2a", 0, 0, 0], ["Zr", "4i", 0, 0.343, 0], ["Rh", "2c", 0.5, 0, 0.5], ["Pd", "4j", 0, 0.1827, 0.5]], "relaxed_in": "r²SCAN", "before_relaxation": {"source": "a calculated one from the Alexandria database", "space_group": "Cmmm", "cell": {"a": 4.774, "b": 14.617, "c": 3.195}, "sites": [["Zr", "2a", 0, 0, 0], ["Zr", "4i", 0, 0.3429, 0], ["Rh", "2c", 0.5, 0, 0.5], ["Pd", "4j", 0, 0.1799, 0.5]]}}, "values": {"formation_energy_eV_per_atom": -0.663, "energy_above_hull_meV_per_atom": 82, "cohesive_energy_eV_per_atom": 5.78, "band_gap_eV": 0.0, "states_at_fermi_level_per_eV_per_atom": 0.98, "unenhanced_sommerfeld_coefficient_mJ_per_K2_per_mol_of_atoms": 2.31, "density_g_per_cm3": 8.92, "volume_Å3_per_atom": 18.29, "magnetic_order": "none", "dimensions_of_bonding": 3, "is_polar": false, "nearest_neighbours_Å": {"Zr–Rh": 2.8, "Zr–Pd": 2.84}, "neighbours": {"Zr1": "4 Rh at 2.84 Å, 4 Pd at 3.11 Å and 6 Zr (2 at 3.22 and 4 at 3.27 Å)", "Zr2": "2 Rh at 2.80 Å, 6 Pd (2 at 2.84 and 4 at 2.86 Å) and 6 Zr (2 at 3.22, 2 at 3.27 and 2 at 3.58 Å)", "Rh": "8 Zr (4 at 2.80 and 4 at 2.84 Å) and 2 Rh at 3.22 Å", "Pd": "8 Zr (2 at 2.84, 4 at 2.86 and 2 at 3.11 Å) and 4 Pd (2 at 3.05 and 2 at 3.22 Å)"}, "shortest_distances_of_other_pairs_Å": {"Rh–Pd": 3.55}, "lowest_mixture_of_other_formulas": [{"formula": "Zr2RhPd", "space_group": "Pmc2_1", "share_of_atoms": 0.667, "formation_energy_eV_per_atom": -0.777, "structure_is_by_analogy": true}, {"formula": "ZrPd", "space_group": "Cmcm", "share_of_atoms": 0.333, "formation_energy_eV_per_atom": -0.68, "structure_is_from": "the Materials Project"}], "energy_above_that_mixture_meV_per_atom": 82}, "notes_on_the_results": {"notes": ["No lower state came from starting with parallel or opposed spins."]}, "run_times": {"relaxation_and_ground_state": ["The learned potential PET-MAD, first guess at the structure, which DFT may not use (6 atoms): 11 s on 4 vCPUs (AMD EPYC).", "r²SCAN single point, 16 runs: from 9 s (6 atoms, 96 k-points, spin-polarised) to 36 s (12 atoms, 144 k-points, spin-polarised, light settings) on 4 vCPUs (AMD EPYC), summing to 4.0 min.", "r²SCAN single point, 2 runs (12 atoms, 144 k-points, spin-polarised, light settings): 11 to 14 s each on 16 vCPUs (AMD EPYC).", "r²SCAN relaxation (6 atoms, 336 k-points, 8 steps): 26 s on 4 vCPUs (AMD EPYC).", "r²SCAN relaxation (6 atoms, 864 k-points, 6 steps): 10 s on 16 vCPUs (AMD EPYC).", "r²SCAN single point with band energies (6 atoms, 384 k-points, bands at 318 k-points): 10 s on 16 vCPUs (AMD EPYC).", "Together these used 30 vCPU-minutes."]}}